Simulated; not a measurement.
{"formula": "Na3Rh2VSe6", "space_group": "C2/m", "property": "magnetic ground state among collinear orders", "method": {"name": "r²SCAN", "program": "dft", "known_error": "On insulators without a U in our tests, it told rightly whether a magnet has a net moment or is an antiferromagnet in 124 of 135, missed measured ordered moments by 0.4 μB on average, and gave an order to 9 of 22 that really have none. Its competing phases and elements may have used any of our builds. Put on one zero, their energies agreed within 0.13 meV per atom in nine of ten, but about one magnetic run in fifty ended in another state."}, "notes": ["The moments are spins alone, and a site's is that within a sphere whose radius is about 0.4 of its atom's shortest bond."], "caution": "Some of these results are doubtful; see the notes after them.", "structure": {"cell": {"a": 6.538, "b": 11.318, "c": 7.024, "beta": 108.05}, "sites": [["Na", "2a", 0, 0, 0], ["Na", "4g", 0, 0.3334, 0], ["Rh", "4h", 0, 0.1667, 0.5], ["V", "2d", 0, 0.5, 0.5], ["Se", "4i", 0.2251, 0, 0.6981], ["Se", "8j", 0.2363, 0.3295, 0.6976]], "relaxed_in": "r²SCAN", "starting_structure": "a calculated one from the Alexandria database"}, "values": {"magnetic_order": "ferromagnetic", "kind_of_order_is_decided_in_this_method": false, "net_moment_μB_per_formula_unit": 2.0, "magnetisation_T": 0.094, "site_moments_μB": {"V": 1.85}, "list_of_orders": [{"order": "spins opposed in none of the V–V pairs at 6.54 Å and all at 7.02 Å", "energy_meV_per_magnetic_atom": -0.3}, {"order": "parallel spins", "energy_meV_per_magnetic_atom": 0}, {"order": "spins opposed in 2/3 of the V–V pairs at 6.54 Å and all at 7.02 Å", "energy_meV_per_magnetic_atom": 0.3}, {"order": "spins opposed in 2/3 of the V–V pairs at 6.54 Å and none at 7.02 Å", "energy_meV_per_magnetic_atom": 0.8}]}, "ground_state": {"method": "r²SCAN", "program": "dft", "energy_above_hull_meV_per_atom": 28}, "notes_on_the_results": {"notes": ["By their coarse meshes of k-points, the list's energies can be several meV off.", "The magnetic order is undecided, since the lowest states are too close to rank with confidence. One of them has opposed spins and no net moment, and the values are for another.", "No state is clearly lower than this one, of those found from seven collinear starts. The list's distances and energies, per V, are from rougher runs with fewer k-points, on the structure relaxed from parallel spins. With the full k-points, and relaxed only where that promised a gain, the best other state lies 0.2 meV per V lower. That is so slight that parallel spins are shown by convention. The gap depends on the order: in r²SCAN and on the same k-points, another state, with opposed spins and no net moment, has a gap that is 0.10 eV wider. In the rougher runs, an opposed order at +0.4 meV per V has a gap in r²SCAN that is 0.26 eV wider than parallel spins'. The list leaves out the state without moments, which lies at +1363.", "Without a U, the gap in r²SCAN of a compound with moments on an open d shell can be several times too narrow."]}}